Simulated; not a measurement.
{"material": "amorphous CaO on GaN", "family": "amorphous insulators on GaN and silicon carbide", "design": {"channel": "GaN", "host": "Ca", "guest": null, "share": 0.5, "nitrogen": 0}, "what": "one cell of amorphous CaO", "formula": "Ca56O56", "method": "Quenched from the melt with the learned potential PET-MAD, which also gave the vibrations, and relaxed with its cell in r²SCAN (our DFT code). The gap with vibrations is from one snapshot, so its difference from the gap at rest is noisy. A gap is at Γ. It passes over one filled level for every 20 anions, and up to as many empty ones that are spread over fewer than ten atoms. Our DFT code is version 0.2.0, and VASP is version 6.6.1, in our patched build r10. PET-MAD gives forces in two ways, as the gradient of its energy and by a quicker direct prediction, which needn't agree with it. This cell was quenched with the gradient, and the glasses in the method's own check against measurements with the direct forces. The optical permittivity is from r²SCAN in VASP.", "check_against_measurements": {"summary": "Barriers for holes were compared with 18 photoemission values from three groups, mostly of simple oxides on GaN. A change of insulator within one group's values was 0.63 eV off, against 1.03 eV for predicting no change, but among the metal oxides alone it was hardly better than predicting no change. Barriers for electrons failed the same check (1.6 eV off, no better than no change), and oxynitrides, the interface's own dipole and the other properties are unchecked.", "properties": {"barrier for holes": {"bar": "missed, with an error in a change of 0.63 eV, where 0.5 was allowed and predicting no change gives 1.03", "least_change_taken_as_resolved": "0.65 eV"}}, "failed": {"barrier for electrons": "an error in a change of 1.63 eV, against a bar of 0.50 and 1.60 for predicting no change"}}, "known_limit": "Against 12 measured cases on GaN and SiC, ten of this method's conduction edges were within about 0.8 eV, as often high as low. MgO's was about 3 eV too low, and that of an oxide of Al and Ti 1.5 eV too high. So a change in the barrier for electrons between insulators was no better than predicting none.", "caveats": ["By our own rule, a cell is partly crystallised if its cations' strongest Bragg peak is over half a perfect crystal's. Glassy ones have 0.15 to 0.4 of it, and some lie between.", "The hybrid's gaps of these glasses can miss those of real films by about 2 eV either way. Silica's is 9.9 eV against a measured 8.9 (Afanas'ev and Stesmans, 2000), and MgO's barriers on GaN are 2.3 eV for holes and 0.1 for electrons, against a measured 1.2 and 2.8 (Supardan and colleagues, 2019)."], "quench_ps": 13.8, "partly_crystallised": false, "density_g_cm3": 2.971, "optical_permittivity_zz": 3.36, "gap_ev": {"r2scan": 3.293, "hse06": 4.209, "dielectric_dependent_pbe0": 5.339, "dielectric_dependent_pbe0_with_vibrations": 4.998}, "cations": {"Ca": {"anions_around": 5.161, "median_bond_angstrom": 2.347}}, "largest_force_left_ev_angstrom": 0.04, "structure_from_learned_potential": {"lattice_angstrom": [[12.081, 0.0, 0.0], [0.0, 12.081, 0.0], [0.0, 0.0, 12.081]], "sites_fractional": [["Ca", 0.3399, 0.9643, 0.5462], ["O", 0.0915, 0.4537, 0.867], ["Ca", 0.7554, 0.4805, 0.6937], ["Ca", 0.4635, 0.2451, 0.8267], ["Ca", 0.0813, 0.0976, 0.1182], ["Ca", 0.7002, 0.4502, 0.9725], ["Ca", 0.4685, 0.5116, 0.8316], ["O", 0.8965, 0.5743, 0.5433], ["Ca", 0.8109, 0.1018, 0.056], ["O", 0.268, 0.3997, 0.2234], ["O", 0.9157, 0.056, 0.4617], ["Ca", 0.9119, 0.5965, 0.212], ["Ca", 0.8847, 0.9917, 0.8283], ["O", 0.7339, 0.7926, 0.5718], ["O", 0.0987, 0.9293, 0.1931], ["O", 0.1857, 0.6718, 0.7195], ["O", 0.3009, 0.0456, 0.1112], ["Ca", 0.1169, 0.8451, 0.8143], ["O", 0.1473, 0.3845, 0.5489], ["Ca", 0.7823, 0.3687, 0.2004], ["O", 0.0802, 0.5692, 0.2842], ["O", 0.1231, 0.2646, 0.0353], ["Ca", 0.9574, 0.9428, 0.3163], ["Ca", 0.5739, 0.014, 0.7347], ["O", 0.7603, 0.536, 0.2979], ["O", 0.5252, 0.0843, 0.9048], ["O", 0.4538, 0.5597, 0.2738], ["O", 0.0282, 0.7199, 0.9403], ["O", 0.8597, 0.4036, 0.8269], ["O", 0.6924, 0.2744, 0.372], ["Ca", 0.6181, 0.6036, 0.2045], ["Ca", 0.2654, 0.5202, 0.6307], ["Ca", 0.8856, 0.7197, 0.6605], ["O", 0.2838, 0.1714, 0.829], ["O", 0.9145, 0.1582, 0.903], ["Ca", 0.7387, 0.6529, 0.4452], ["Ca", 0.9819, 0.201, 0.3666], ["Ca", 0.5296, 0.3723, 0.3177], ["Ca", 0.789, 0.415, 0.4484], ["O", 0.6114, 0.3883, 0.8046], ["O", 0.8237, 0.3228, 0.6091], ["O", 0.6432, 0.0717, 0.1469], ["Ca", 0.5687, 0.2343, 0.0783], ["Ca", 0.2274, 0.0203, 0.3228], ["O", 0.6023, 0.4109, 0.1458], ["O", 0.7806, 0.6447, 0.7911], ["Ca", 0.2682, 0.5704, 0.2951], ["Ca", 0.7135, 0.1854, 0.5634], ["Ca", 0.8083, 0.9603, 0.5736], ["Ca", 0.6047, 0.7317, 0.6951], ["O", 0.4859, 0.8566, 0.1148], ["Ca", 0.101, 0.1379, 0.8632], ["O", 0.9223, 0.7788, 0.2298], ["O", 0.0767, 0.1745, 0.6847], ["Ca", 0.2349, 0.8707, 0.0781], ["Ca", 0.7303, 0.1051, 0.3092], ["Ca", 0.4273, 0.7735, 0.2717], ["O", 0.2892, 0.1334, 0.4921], ["Ca", 0.9373, 0.5615, 0.8956], ["O", 0.4843, 0.8812, 0.6308], ["O", 0.1199, 0.8961, 0.4278], ["O", 0.655, 0.0385, 0.4621], ["Ca", 0.1844, 0.6185, 0.8991], ["Ca", 0.1088, 0.7613, 0.2846], ["O", 0.42, 0.3705, 0.4699], ["O", 0.5794, 0.72, 0.3746], ["O", 0.6051, 0.6155, 0.0108], ["O", 0.3486, 0.5633, 0.9582], ["O", 0.962, 0.8901, 0.6849], ["O", 0.4095, 0.3112, 0.0034], ["O", 0.9055, 0.105, 0.2153], ["O", 0.2177, 0.9009, 0.6593], ["O", 0.5337, 0.1907, 0.6389], ["Ca", 0.955, 0.3309, 0.9672], ["Ca", 0.5181, 0.3821, 0.6219], ["O", 0.299, 0.8304, 0.9038], ["Ca", 0.7623, 0.2428, 0.8183], ["Ca", 0.088, 0.3877, 0.193], ["Ca", 0.1573, 0.7591, 0.5554], ["O", 0.4489, 0.2055, 0.2657], ["O", 0.7992, 0.9149, 0.9793], ["Ca", 0.2603, 0.3028, 0.3977], ["Ca", 0.4498, 0.7319, 0.9837], ["O", 0.4529, 0.6169, 0.6788], ["O", 0.4123, 0.9441, 0.3696], ["O", 0.1465, 0.1897, 0.28], ["Ca", 0.2997, 0.2322, 0.1429], ["O", 0.7464, 0.2721, 0.0207], ["Ca", 0.7216, 0.7395, 0.9339], ["Ca", 0.9663, 0.8513, 0.0566], ["Ca", 0.6095, 0.9491, 0.0048], ["Ca", 0.035, 0.4949, 0.4466], ["O", 0.8854, 0.4793, 0.0675], ["O", 0.5757, 0.8212, 0.8582], ["Ca", 0.2473, 0.3557, 0.9075], ["O", 0.2656, 0.7341, 0.1966], ["Ca", 0.4725, 0.5898, 0.4707], ["O", 0.2726, 0.6356, 0.4738], ["Ca", 0.0699, 0.0149, 0.5823], ["Ca", 0.3528, 0.7768, 0.7305], ["Ca", 0.9949, 0.3423, 0.6839], ["Ca", 0.4171, 0.4706, 0.1041], ["O", 0.3565, 0.3874, 0.7403], ["O", 0.0765, 0.9743, 0.9476], ["O", 0.7514, 0.0685, 0.7165], ["O", 0.6403, 0.5108, 0.5371], ["Ca", 0.4767, 0.1602, 0.453], ["Ca", 0.5754, 0.877, 0.467], ["O", 0.9443, 0.374, 0.3257], ["Ca", 0.2506, 0.2369, 0.6498], ["Ca", 0.4674, 0.0237, 0.2069], ["Ca", 0.3467, 0.0272, 0.9246]]}, "structure_after_r2scan": {"lattice_angstrom": [[12.147, -0.003, -0.028], [-0.003, 12.105, -0.193], [-0.028, -0.193, 11.942]], "sites_fractional": [["Ca", 0.3234, 0.9411, 0.5294], ["O", 0.0874, 0.4481, 0.8641], ["Ca", 0.7547, 0.4782, 0.6966], ["Ca", 0.4616, 0.246, 0.8223], ["Ca", 0.0753, 0.0995, 0.1166], ["Ca", 0.7015, 0.4495, 0.9705], ["Ca", 0.4705, 0.5125, 0.8354], ["O", 0.8974, 0.5794, 0.547], ["Ca", 0.8087, 0.1018, 0.056], ["O", 0.2738, 0.3996, 0.2246], ["O", 0.922, 0.0559, 0.4642], ["Ca", 0.9166, 0.5953, 0.2184], ["Ca", 0.8847, 0.9902, 0.8297], ["O", 0.7318, 0.796, 0.58], ["O", 0.0992, 0.9341, 0.193], ["O", 0.1857, 0.6663, 0.7146], ["O", 0.3035, 0.0445, 0.1063], ["Ca", 0.1166, 0.8424, 0.8142], ["O", 0.1486, 0.3829, 0.5436], ["Ca", 0.7812, 0.3702, 0.2001], ["O", 0.085, 0.5718, 0.2942], ["O", 0.1239, 0.2658, 0.0363], ["Ca", 0.961, 0.9446, 0.3155], ["Ca", 0.5724, 0.0205, 0.7227], ["O", 0.7641, 0.5375, 0.3005], ["O", 0.5244, 0.0845, 0.898], ["O", 0.4535, 0.5668, 0.2708], ["O", 0.0307, 0.7197, 0.9388], ["O", 0.8581, 0.4023, 0.8295], ["O", 0.6878, 0.2746, 0.3733], ["Ca", 0.6197, 0.6002, 0.2076], ["Ca", 0.2777, 0.5162, 0.6185], ["Ca", 0.8801, 0.7215, 0.6708], ["O", 0.2828, 0.1717, 0.8286], ["O", 0.916, 0.1572, 0.9079], ["Ca", 0.7404, 0.6532, 0.4503], ["Ca", 0.9844, 0.2043, 0.3742], ["Ca", 0.5233, 0.3689, 0.3223], ["Ca", 0.7875, 0.4161, 0.4482], ["O", 0.6115, 0.3859, 0.8031], ["O", 0.8301, 0.3244, 0.6038], ["O", 0.6396, 0.0784, 0.1446], ["Ca", 0.5718, 0.2357, 0.0694], ["Ca", 0.23, 0.0293, 0.3174], ["O", 0.6006, 0.4068, 0.1527], ["O", 0.7784, 0.6416, 0.8006], ["Ca", 0.2723, 0.5721, 0.3], ["Ca", 0.714, 0.1891, 0.562], ["Ca", 0.8123, 0.9615, 0.5725], ["Ca", 0.6009, 0.7308, 0.697], ["O", 0.496, 0.8551, 0.1157], ["Ca", 0.1016, 0.1394, 0.865], ["O", 0.9282, 0.778, 0.2296], ["O", 0.076, 0.178, 0.6871], ["Ca", 0.2284, 0.8728, 0.0731], ["Ca", 0.7311, 0.1054, 0.3081], ["Ca", 0.4309, 0.7733, 0.2702], ["O", 0.2882, 0.1241, 0.4944], ["Ca", 0.9352, 0.562, 0.8992], ["O", 0.4786, 0.8816, 0.6256], ["O", 0.1343, 0.8994, 0.429], ["O", 0.6611, 0.0359, 0.462], ["Ca", 0.1817, 0.6136, 0.8921], ["Ca", 0.1166, 0.7645, 0.2835], ["O", 0.4064, 0.4113, 0.4743], ["O", 0.5864, 0.7204, 0.3728], ["O", 0.5919, 0.605, 0.009], ["O", 0.3404, 0.5543, 0.9568], ["O", 0.9637, 0.8892, 0.6833], ["O", 0.4114, 0.3096, 0.0035], ["O", 0.9048, 0.1037, 0.2165], ["O", 0.2145, 0.8981, 0.6639], ["O", 0.5338, 0.1926, 0.632], ["Ca", 0.9553, 0.3335, 0.9697], ["Ca", 0.5162, 0.3852, 0.6193], ["O", 0.2977, 0.8283, 0.9021], ["Ca", 0.7658, 0.2411, 0.8194], ["Ca", 0.0952, 0.3814, 0.2003], ["Ca", 0.1477, 0.7547, 0.5573], ["O", 0.4307, 0.2039, 0.2838], ["O", 0.7966, 0.9133, 0.9785], ["Ca", 0.2719, 0.2993, 0.3963], ["Ca", 0.4412, 0.73, 0.9873], ["O", 0.4533, 0.614, 0.6815], ["O", 0.4222, 0.9487, 0.3663], ["O", 0.1451, 0.195, 0.2791], ["Ca", 0.2997, 0.232, 0.1374], ["O", 0.7475, 0.273, 0.0197], ["Ca", 0.7105, 0.734, 0.9443], ["Ca", 0.9632, 0.8505, 0.0561], ["Ca", 0.6069, 0.9498, 0.9978], ["Ca", 0.0318, 0.4917, 0.4499], ["O", 0.8784, 0.486, 0.0666], ["O", 0.5683, 0.8117, 0.8633], ["Ca", 0.2493, 0.3601, 0.9074], ["O", 0.2692, 0.7365, 0.1903], ["Ca", 0.4744, 0.5957, 0.4715], ["O", 0.2854, 0.6601, 0.4745], ["Ca", 0.0734, 0.0152, 0.5848], ["Ca", 0.3506, 0.7743, 0.7256], ["Ca", 0.9994, 0.3472, 0.6881], ["Ca", 0.4205, 0.4723, 0.1029], ["O", 0.3576, 0.3851, 0.7387], ["O", 0.0737, 0.9742, 0.9475], ["O", 0.7516, 0.0702, 0.7164], ["O", 0.6431, 0.5128, 0.5395], ["Ca", 0.4757, 0.1301, 0.4536], ["Ca", 0.5793, 0.8759, 0.4678], ["O", 0.9425, 0.3731, 0.3239], ["Ca", 0.2482, 0.2345, 0.6499], ["Ca", 0.4676, 0.0243, 0.2015], ["Ca", 0.3463, 0.0248, 0.915]]}, "run_times": ["r²SCAN and HSE06 on the channel's crystal in our DFT code (4 atoms): 11 s on 16 vCPUs (Intel Xeon).", "melt and quench of the insulator on the channel with PET-MAD, 10 runs (295 atoms): 620 to 1,533 s each on 16 vCPUs (AMD EPYC, Intel Xeon).", "r²SCAN relaxation of the stack in our DFT code, 10 runs (385 atoms): 475 to 1,328 s each on 16 vCPUs (AMD EPYC, Intel Xeon).", "melt, quench and vibrations of the glass with PET-MAD, on its energy's gradient, 6 runs (112 atoms): 2,857 to 2,943 s each on 4 vCPUs (AMD EPYC).", "r²SCAN relaxation of the glass in our DFT code, 6 runs (112 atoms): 102 to 581 s each on 16 vCPUs (AMD EPYC, Intel Xeon).", "levels of the glass in our DFT code, once with HSE06 and twice with dielectric-dependent PBE0, 6 runs (112 atoms): 280 to 497 s each on 16 vCPUs (AMD EPYC)."]}